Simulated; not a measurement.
{"pair": "Ge–Cs", "atomic_numbers": [32, 55], "series": ["Short-range repulsion between Ge and another atom", "Short-range repulsion between Cs and another atom"], "about": "The energy of two neutral atoms as they're pushed together, over that of the separate atoms in the same method. It sets how an ion scatters and slows in plasma etching, sputtering and implantation. Each value is that of the lowest electronic state found with the nuclei at rest. A real collision can be too fast to stay in that state, and can eject electrons, and in a solid the neighbours change the last few eV.", "method": "All-electron calculations in PySCF, spin-unrestricted, with scalar relativity (spin-free X2C), Gaussian nuclei, density fitting and no spin–orbit coupling. The basis is Dyall's uncontracted all-electron triple-zeta one, to which we added even-tempered diffuse functions, and d and f functions in its gaps. It has no counterpoise correction. Of the functionals, r²SCAN is the main one, and only ωB97M-V has a term for dispersion.", "search": "At each distance r²SCAN searched the spins and the numbers of filled σ, π, δ and φ orbitals, in the like double-zeta basis, with real orbitals and the symmetry C2v. It moved one electron at a time, tried the neighbouring distances' configurations and orbitals, and tried opposite spins on the two atoms. The other methods ranked up to twelve of its configurations within 2 eV of its lowest, in that basis. Its own lowest few and each of theirs were then run in the triple-zeta basis, where each method gives its lowest. They all start from r²SCAN's orbitals, so they can miss a state that it puts higher or lacks, as where Hartree–Fock would part the two spins further, or slide into another of the same symmetry. No solution's stability was tested, so one may be a saddle point, and too high. For each free atom, up to eight within 2 eV were run in every method. A d-block atom was also run from every high-spin filling of its s and d orbitals, and of their hybrids. Under about 100 eV, Hartree–Fock then made a like search of its own for the pair, and gives the lower of its two results. MP2 and CCSD(T) weren't run on that search's states.", "correlated_methods": "CCSD(T) is unrestricted MP2 in the triple-zeta basis, plus the difference between CCSD(T) and MP2 in the double-zeta one, without its highest empty orbitals. For the pair it's the lowest over the configurations that are lowest in r²SCAN, ωB97M-V or MP2. A run with an amplitude over 0.6 has broken down, and isn't counted, for the pair or for an atom. CCSD(T) also needs the same Hartree–Fock determinant in both bases. So under 100 eV it isn't given where a jump in the difference between their MP2 correlation energies suggests otherwise, as at about 0.2% of points. MP2 and CCSD(T) correlate the outer 33 of the 87 electrons, and are given only at distances where a gap still lies between those and the rest. In MP2 tests of four heavy pairs that freeze shallow shells, that raised the repulsion by up to 4% at 20 to 110 eV, and by up to 16% at a few eV.", "formulas": "ZBL, Kr–C and Molière aren't calculations of this pair. They're the general screened Coulomb formulas that simulators of sputtering and implantation use, with the last two on Firsov's screening length, as in SDTrimSP's manual (Mutzke et al., report IPP 2019-02).", "numerical_checks": "A sample of 89 pairs was searched again, about twice as widely. Atoms with open d shells are the hardest to search, and there is one such atom in 39 of those pairs, and two in 14. Of the sample's 1845 distances, the second search was over 0.05 eV lower at 5 (at worst by 0.08 eV, for Mg–La at 2.2 Å, or 4% of its energy of 2.11 eV), and the first at 4 (at worst by 0.12 eV, for Br–Zr at 2 Å, or 7.1% of its energy of -1.67 eV). At 24 test geometries of 12 pairs, a much finer grid, exact integrals on the same density, and dropping fewer nearly dependent functions each moved r²SCAN's repulsion by at most 0.004 eV, and at most 0.7%.", "lab_check": "This sort of pair hasn't been checked against measurements, which we have only for pairs of noble gases. Pairs of noble gases missed our check against 26 curves of 14 pairs, which were fitted to the scattering of fast beams between 1954 and 1974, and mostly come from one review (Leonas, Sov. Phys. Usp. 15, 266 (1973)). At the middles of those curves, from 0.4 to 78 eV, r²SCAN's closest approach is off by a mean 5.4% (the mark was 5%, the signed mean is +3.7% and the worst 13%), CCSD(T)'s by 5.4% and the ZBL formula's by 9.7%. In its changes between pairs, of a mean 0.61 Å, r²SCAN is off by 21% (the mark was a third), with the right sign in 219 of the 222 over 0.1 Å.", "free_atoms_in_r²SCAN": {"Ge": {"spin": 2, "highest_filled_level_eV": -4.69}, "Cs": {"spin": 1, "highest_filled_level_eV": -2.32}}, "energies_eV": [{"distance_Å": 0.3, "r²SCAN": 10325.8, "LDA": 10299.7, "PBE0": 10319.8, "ωB97M-V": 10325.9, "Hartree–Fock": 10338.9, "ZBL": 10752.1, "Kr–C": 10202.6, "Molière": 10835.2}, {"distance_Å": 0.35, "r²SCAN": 6999.7, "LDA": 6977.7, "PBE0": 6995.8, "ωB97M-V": 7000.8, "Hartree–Fock": 7015.7, "ZBL": 7202.1, "Kr–C": 6823.7, "Molière": 7581.8}, {"distance_Å": 0.4, "r²SCAN": 4886.9, "LDA": 4869.3, "PBE0": 4884.1, "ωB97M-V": 4888.6, "Hartree–Fock": 4901.4, "ZBL": 4993.2, "Kr–C": 4712.6, "Molière": 5470.8}, {"distance_Å": 0.45, "r²SCAN": 3435.3, "LDA": 3421.5, "PBE0": 3433.6, "ωB97M-V": 3437.1, "Hartree–Fock": 3447.5, "ZBL": 3558.4, "Kr–C": 3339.9, "Molière": 4035.0}, {"distance_Å": 0.5, "r²SCAN": 2489.3, "LDA": 2477.5, "PBE0": 2488.3, "ωB97M-V": 2491.3, "Hartree–Fock": 2501.8, "ZBL": 2593.4, "Kr–C": 2418.4, "Molière": 3024.2}, {"distance_Å": 0.6, "r²SCAN": 1409.2, "LDA": 1400.7, "PBE0": 1408.7, "ωB97M-V": 1411.7, "Hartree–Fock": 1419.8, "ZBL": 1451.4, "Kr–C": 1335.1, "Molière": 1757.7}, {"distance_Å": 0.7, "r²SCAN": 843.9, "LDA": 837.3, "PBE0": 843.8, "ωB97M-V": 846.2, "Hartree–Fock": 853.9, "MP2": 847.5, "CCSD(T)": 848.5, "ZBL": 856.1, "Kr–C": 777.0, "Molière": 1054.2}, {"distance_Å": 0.8, "r²SCAN": 512.6, "LDA": 507.1, "PBE0": 512.8, "ωB97M-V": 514.4, "Hartree–Fock": 521.5, "MP2": 514.3, "CCSD(T)": 515.6, "ZBL": 525.1, "Kr–C": 470.1, "Molière": 646.2}, {"distance_Å": 0.9, "r²SCAN": 317.1, "LDA": 312.9, "PBE0": 317.4, "ωB97M-V": 318.6, "Hartree–Fock": 324.0, "MP2": 318.0, "CCSD(T)": 319.0, "ZBL": 332.0, "Kr–C": 292.7, "Molière": 402.5}, {"distance_Å": 1.0, "r²SCAN": 203.7, "LDA": 200.4, "PBE0": 204.1, "ωB97M-V": 205.0, "Hartree–Fock": 209.4, "MP2": 204.2, "CCSD(T)": 205.0, "ZBL": 215.4, "Kr–C": 186.1, "Molière": 253.9}, {"distance_Å": 1.1, "r²SCAN": 135.8, "LDA": 133.0, "PBE0": 136.1, "ωB97M-V": 136.8, "Hartree–Fock": 140.7, "MP2": 136.0, "CCSD(T)": 136.8, "ZBL": 142.8, "Kr–C": 120.3, "Molière": 161.8}, {"distance_Å": 1.2, "r²SCAN": 92.65, "LDA": 90.32, "PBE0": 92.98, "ωB97M-V": 93.51, "Hartree–Fock": 97.16, "MP2": 92.83, "CCSD(T)": 93.57, "ZBL": 96.55, "Kr–C": 78.72, "Molière": 103.9}, {"distance_Å": 1.3, "r²SCAN": 63.93, "LDA": 61.89, "PBE0": 64.23, "ωB97M-V": 64.65, "Hartree–Fock": 68.11, "MP2": 64.11, "CCSD(T)": 64.8, "ZBL": 66.45, "Kr–C": 52.01, "Molière": 67.25}, {"distance_Å": 1.4, "r²SCAN": 44.22, "LDA": 42.45, "PBE0": 44.5, "ωB97M-V": 44.84, "Hartree–Fock": 48.08, "MP2": 44.44, "CCSD(T)": 45.06, "ZBL": 46.48, "Kr–C": 34.63, "Molière": 43.77}, {"distance_Å": 1.5, "r²SCAN": 30.53, "LDA": 29.0, "PBE0": 30.79, "ωB97M-V": 31.07, "Hartree–Fock": 34.08, "MP2": 30.81, "CCSD(T)": 31.34, "ZBL": 33.0, "Kr–C": 23.2, "Molière": 28.64}, {"distance_Å": 1.6, "r²SCAN": 21.0, "LDA": 19.68, "PBE0": 21.24, "ωB97M-V": 21.48, "Hartree–Fock": 24.24, "MP2": 21.34, "CCSD(T)": 21.78, "ZBL": 23.75, "Kr–C": 15.62, "Molière": 18.82}, {"distance_Å": 1.8, "r²SCAN": 9.742, "LDA": 8.748, "PBE0": 9.956, "ωB97M-V": 10.14, "Hartree–Fock": 12.49, "MP2": 10.17, "CCSD(T)": 10.46, "ZBL": 12.74, "Kr–C": 7.177, "Molière": 8.218}, {"distance_Å": 2.0, "r²SCAN": 4.265, "LDA": 3.482, "PBE0": 4.452, "ωB97M-V": 4.592, "Hartree–Fock": 6.638, "MP2": 4.725, "CCSD(T)": 4.908, "ZBL": 7.111, "Kr–C": 3.341, "Molière": 3.634}, {"distance_Å": 2.2, "r²SCAN": 1.593, "LDA": 0.954, "PBE0": 1.751, "ωB97M-V": 1.837, "Hartree–Fock": 3.635, "MP2": 2.041, "CCSD(T)": 2.142, "ZBL": 4.092, "Kr–C": 1.572, "Molière": 1.623}, {"distance_Å": 2.4, "r²SCAN": 0.308, "LDA": -0.223, "PBE0": 0.436, "ωB97M-V": 0.461, "Hartree–Fock": 1.912, "MP2": 0.71, "CCSD(T)": 0.751, "ZBL": 2.411, "Kr–C": 0.746, "Molière": 0.731}, {"distance_Å": 2.6, "r²SCAN": -0.809, "LDA": -1.048, "PBE0": -0.626, "ωB97M-V": -0.424, "Hartree–Fock": 0.458, "MP2": -0.491, "CCSD(T)": -0.35, "ZBL": 1.446, "Kr–C": 0.356, "Molière": 0.331}, {"distance_Å": 2.8, "r²SCAN": -1.436, "LDA": -1.586, "PBE0": -1.263, "ωB97M-V": -1.11, "Hartree–Fock": -0.412, "MP2": -1.158, "CCSD(T)": -1.049, "ZBL": 0.879, "Kr–C": 0.171, "Molière": 0.151}], "closest_approach": {"about": "The turning point of a head-on collision with that energy in the centre-of-mass frame, by interpolating each method's energies.", "values": [{"energy_eV": 1, "distance_Å": {"r²SCAN": 2.282, "LDA": 2.194, "PBE0": 2.304, "ωB97M-V": 2.309, "Hartree–Fock": 2.517, "MP2": 2.353, "CCSD(T)": 2.36, "ZBL": 2.748, "Kr–C": 2.321, "Molière": 2.321}, "formulas'_errors_in_%_of_r²SCAN's_distance": {"ZBL": 20.4, "Kr–C": 1.7, "Molière": 1.7}, "of_the_methods_but_Hartree–Fock": {"spread_in_%_of_r²SCAN's_distance": 7.2, "against_ZBL": "all stop the atoms closer together"}}, {"energy_eV": 3, "distance_Å": {"r²SCAN": 2.077, "LDA": 2.029, "PBE0": 2.09, "ωB97M-V": 2.098, "Hartree–Fock": 2.265, "MP2": 2.111, "CCSD(T)": 2.122, "ZBL": 2.316, "Kr–C": 2.028, "Molière": 2.047}, "formulas'_errors_in_%_of_r²SCAN's_distance": {"ZBL": 11.5, "Kr–C": -2.4, "Molière": -1.4}, "of_the_methods_but_Hartree–Fock": {"spread_in_%_of_r²SCAN's_distance": 4.5, "against_ZBL": "all stop the atoms closer together"}}, {"energy_eV": 10, "distance_Å": {"r²SCAN": 1.793, "LDA": 1.768, "PBE0": 1.799, "ωB97M-V": 1.804, "Hartree–Fock": 1.869, "MP2": 1.805, "CCSD(T)": 1.812, "ZBL": 1.882, "Kr–C": 1.714, "Molière": 1.752}, "formulas'_errors_in_%_of_r²SCAN's_distance": {"ZBL": 4.9, "Kr–C": -4.4, "Molière": -2.3}, "of_the_methods_but_Hartree–Fock": {"spread_in_%_of_r²SCAN's_distance": 2.5, "against_ZBL": "all stop the atoms closer together"}}, {"energy_eV": 30, "distance_Å": {"r²SCAN": 1.505, "LDA": 1.491, "PBE0": 1.507, "ωB97M-V": 1.51, "Hartree–Fock": 1.537, "MP2": 1.507, "CCSD(T)": 1.512, "ZBL": 1.529, "Kr–C": 1.436, "Molière": 1.489}, "formulas'_errors_in_%_of_r²SCAN's_distance": {"ZBL": 1.6, "Kr–C": -4.6, "Molière": -1.0}, "of_the_methods_but_Hartree–Fock": {"spread_in_%_of_r²SCAN's_distance": 1.4, "against_ZBL": "all stop the atoms closer together"}}, {"energy_eV": 100, "distance_Å": {"r²SCAN": 1.18, "LDA": 1.173, "PBE0": 1.181, "ωB97M-V": 1.182, "Hartree–Fock": 1.192, "MP2": 1.18, "CCSD(T)": 1.182, "ZBL": 1.191, "Kr–C": 1.143, "Molière": 1.209}, "formulas'_errors_in_%_of_r²SCAN's_distance": {"ZBL": 0.9, "Kr–C": -3.1, "Molière": 2.5}, "of_the_methods_but_Hartree–Fock": {"spread_in_%_of_r²SCAN's_distance": 0.7, "against_ZBL": "all stop the atoms closer together"}}, {"energy_eV": 300, "distance_Å": {"r²SCAN": 0.912, "LDA": 0.909, "PBE0": 0.912, "ωB97M-V": 0.913, "Hartree–Fock": 0.917, "MP2": 0.913, "CCSD(T)": 0.913, "ZBL": 0.923, "Kr–C": 0.895, "Molière": 0.964}, "formulas'_errors_in_%_of_r²SCAN's_distance": {"ZBL": 1.2, "Kr–C": -1.9, "Molière": 5.6}, "of_the_methods_but_Hartree–Fock": {"spread_in_%_of_r²SCAN's_distance": 0.5, "against_ZBL": "all stop the atoms closer together"}}, {"energy_eV": 1000, "distance_Å": {"r²SCAN": 0.666, "LDA": 0.665, "PBE0": 0.666, "ωB97M-V": 0.667, "Hartree–Fock": 0.668, "ZBL": 0.67, "Kr–C": 0.652, "Molière": 0.711}, "formulas'_errors_in_%_of_r²SCAN's_distance": {"ZBL": 0.5, "Kr–C": -2.1, "Molière": 6.6}, "of_the_methods_but_Hartree–Fock": {"spread_in_%_of_r²SCAN's_distance": 0.3, "against_ZBL": "all stop the atoms closer together"}}, {"energy_eV": 3000, "distance_Å": {"r²SCAN": 0.4705, "LDA": 0.4699, "PBE0": 0.4704, "ωB97M-V": 0.4706, "Hartree–Fock": 0.4711, "ZBL": 0.4766, "Kr–C": 0.4663, "Molière": 0.501}, "formulas'_errors_in_%_of_r²SCAN's_distance": {"ZBL": 1.3, "Kr–C": -0.9, "Molière": 6.6}, "of_the_methods_but_Hartree–Fock": {"spread_in_%_of_r²SCAN's_distance": 0.2, "against_ZBL": "all stop the atoms closer together"}}]}, "momentum_transfer_cross_section": {"about": "The classical scattering integral of 1 − cos θ over the impact area, at that energy in the centre-of-mass frame, by our own quadrature. A calculated curve counts only where it's positive, so the pair's attraction is left out. The nuclear stopping is the energy that the moving atom loses to one at rest, integrated over the impact area, and so is that area times half its loss in a head-on collision. It's for the elements' mean masses, and leaves out electronic stopping.", "values": [{"energy_eV": 100, "area_Å²": {"r²SCAN": 5.13, "LDA": 5.07, "PBE0": 5.13, "ωB97M-V": 5.15, "Hartree–Fock": 5.25, "MP2": 5.13, "CCSD(T)": 5.15, "ZBL": 5.17, "Kr–C": 4.72, "Molière": 5.2}, "formulas'_errors_in_%_of_r²SCAN's_area": {"ZBL": 0.9, "Kr–C": -7.9, "Molière": 1.5}, "nuclear_stopping": {"Ge on Cs": {"energy_in_the_laboratory_eV": 155, "eV_Å²": {"r²SCAN": 362.0, "ZBL": 365.0}}, "Cs on Ge": {"energy_in_the_laboratory_eV": 283, "eV_Å²": {"r²SCAN": 663.0, "ZBL": 669.0}}}}, {"energy_eV": 300, "area_Å²": {"r²SCAN": 3.12, "LDA": 3.09, "PBE0": 3.12, "ωB97M-V": 3.13, "Hartree–Fock": 3.15, "MP2": 3.12, "CCSD(T)": 3.12, "ZBL": 3.18, "Kr–C": 2.98, "Molière": 3.4}, "formulas'_errors_in_%_of_r²SCAN's_area": {"ZBL": 1.9, "Kr–C": -4.5, "Molière": 9.2}, "nuclear_stopping": {"Ge on Cs": {"energy_in_the_laboratory_eV": 464, "eV_Å²": {"r²SCAN": 661.0, "ZBL": 674.0}}, "Cs on Ge": {"energy_in_the_laboratory_eV": 849, "eV_Å²": {"r²SCAN": 1210.0, "ZBL": 1230.0}}}}, {"energy_eV": 1000, "area_Å²": {"r²SCAN": 1.71, "LDA": 1.71, "PBE0": 1.71, "ωB97M-V": 1.72, "Hartree–Fock": 1.73, "ZBL": 1.73, "Kr–C": 1.64, "Molière": 1.94}, "formulas'_errors_in_%_of_r²SCAN's_area": {"ZBL": 1.1, "Kr–C": -4.2, "Molière": 13.2}, "nuclear_stopping": {"Ge on Cs": {"energy_in_the_laboratory_eV": 1546, "eV_Å²": {"r²SCAN": 1210.0, "ZBL": 1230.0}}, "Cs on Ge": {"energy_in_the_laboratory_eV": 2830, "eV_Å²": {"r²SCAN": 2220.0, "ZBL": 2240.0}}}}, {"energy_eV": 3000, "area_Å²": {"r²SCAN": 0.897, "LDA": 0.894, "PBE0": 0.896, "ωB97M-V": 0.897, "Hartree–Fock": 0.9, "ZBL": 0.915, "Kr–C": 0.873, "Molière": 1.03}, "formulas'_errors_in_%_of_r²SCAN's_area": {"ZBL": 2.1, "Kr–C": -2.6, "Molière": 14.8}, "nuclear_stopping": {"Ge on Cs": {"energy_in_the_laboratory_eV": 4639, "eV_Å²": {"r²SCAN": 1900.0, "ZBL": 1940.0}}, "Cs on Ge": {"energy_in_the_laboratory_eV": 8490, "eV_Å²": {"r²SCAN": 3480.0, "ZBL": 3550.0}}}}]}, "electronic_states": {"about": "In r²SCAN. The screening is the energy as a share of the bare nuclei's repulsion. The spin is the excess of electrons with one spin over those with the other, or 2S. Where S² is well over S(S + 1), the determinant mixes several spin states, and its spin needn't be the true ground state's. Other methods' spins are given where their lowest configuration's differs. A dipole is positive if the second atom's end is. The next configuration's energy is over the lowest's, and is given only where one that was run lies within 1 eV. It has to differ in its numbers of σ, π, δ or φ electrons, or of doubly filled orbitals.", "values": [{"distance_Å": 0.3, "screening": 0.122, "electrons": "32 σ, 37 π, 14 δ, 4 φ", "spin": 3, "S²": 3.76, "highest_filled_level_eV": -2.77, "dipole_D": -1.66, "next_configuration_eV": 0.33, "starts_tried": 16}, {"distance_Å": 0.35, "screening": 0.0967, "electrons": "32 σ, 36 π, 15 δ, 4 φ", "spin": 1, "S²": 0.75, "highest_filled_level_eV": -2.21, "dipole_D": 0.81, "next_configuration_eV": 1.0, "starts_tried": 17}, {"distance_Å": 0.4, "screening": 0.0771, "electrons": "33 σ, 36 π, 14 δ, 4 φ", "spin": 3, "S²": 3.75, "highest_filled_level_eV": -2.56, "dipole_D": -0.46, "next_configuration_eV": 0.42, "starts_tried": 21}, {"distance_Å": 0.45, "screening": 0.061, "electrons": "34 σ, 36 π, 14 δ, 3 φ", "spin": 3, "S²": 3.75, "highest_filled_level_eV": -4.08, "dipole_D": -1.36, "next_configuration_eV": 0.98, "starts_tried": 25}, {"distance_Å": 0.5, "screening": 0.0491, "electrons": "34 σ, 36 π, 15 δ, 2 φ", "spin": 1, "S²": 1.75, "highest_filled_level_eV": -3.12, "dipole_D": -2.42, "spin_in_other_methods": {"LDA": 3, "PBE0": 3, "ωB97M-V": 3, "Hartree–Fock": 3}, "next_configuration_eV": 0.51, "starts_tried": 38}, {"distance_Å": 0.6, "screening": 0.0334, "electrons": "35 σ, 38 π, 14 δ", "spin": 5, "S²": 8.75, "highest_filled_level_eV": -3.64, "dipole_D": 2.03, "spin_in_other_methods": {"ωB97M-V": 1}, "next_configuration_eV": 0.62, "starts_tried": 23}, {"distance_Å": 0.7, "screening": 0.0233, "electrons": "36 σ, 38 π, 13 δ", "spin": 3, "S²": 3.77, "highest_filled_level_eV": -3.62, "dipole_D": 1.01, "next_configuration_eV": 0.7, "starts_tried": 18}, {"distance_Å": 0.8, "screening": 0.0162, "electrons": "36 σ, 39 π, 12 δ", "spin": 1, "S²": 0.77, "highest_filled_level_eV": -2.85, "dipole_D": 1.18, "spin_in_other_methods": {"Hartree–Fock": 3}, "next_configuration_eV": 0.26, "starts_tried": 17}, {"distance_Å": 0.9, "screening": 0.0113, "electrons": "36 σ, 39 π, 12 δ", "spin": 1, "S²": 0.76, "highest_filled_level_eV": -2.93, "dipole_D": 2.08, "next_configuration_eV": 0.9, "starts_tried": 14}, {"distance_Å": 1.0, "screening": 0.00804, "electrons": "36 σ, 39 π, 12 δ", "spin": 1, "S²": 0.76, "highest_filled_level_eV": -3.05, "dipole_D": 2.96, "starts_tried": 14}, {"distance_Å": 1.1, "screening": 0.00589, "electrons": "36 σ, 39 π, 12 δ", "spin": 1, "S²": 0.76, "highest_filled_level_eV": -3.14, "dipole_D": 3.61, "starts_tried": 14}, {"distance_Å": 1.2, "screening": 0.00439, "electrons": "36 σ, 39 π, 12 δ", "spin": 1, "S²": 0.76, "highest_filled_level_eV": -3.2, "dipole_D": 4.04, "starts_tried": 14}, {"distance_Å": 1.3, "screening": 0.00328, "electrons": "36 σ, 39 π, 12 δ", "spin": 1, "S²": 0.76, "highest_filled_level_eV": -3.23, "dipole_D": 4.37, "starts_tried": 14}, {"distance_Å": 1.4, "screening": 0.00244, "electrons": "36 σ, 39 π, 12 δ", "spin": 1, "S²": 0.76, "highest_filled_level_eV": -3.23, "dipole_D": 4.67, "starts_tried": 14}, {"distance_Å": 1.5, "screening": 0.00181, "electrons": "36 σ, 39 π, 12 δ", "spin": 1, "S²": 0.76, "highest_filled_level_eV": -3.21, "dipole_D": 4.95, "starts_tried": 14}, {"distance_Å": 1.6, "screening": 0.00133, "electrons": "36 σ, 39 π, 12 δ", "spin": 1, "S²": 0.76, "highest_filled_level_eV": -3.16, "dipole_D": 5.19, "starts_tried": 14}, {"distance_Å": 1.8, "screening": 0.000692, "electrons": "36 σ, 39 π, 12 δ", "spin": 1, "S²": 0.76, "highest_filled_level_eV": -3.04, "dipole_D": 5.6, "starts_tried": 14}, {"distance_Å": 2.0, "screening": 0.000337, "electrons": "36 σ, 39 π, 12 δ", "spin": 1, "S²": 0.76, "highest_filled_level_eV": -2.9, "dipole_D": 5.96, "starts_tried": 13}, {"distance_Å": 2.2, "screening": 0.000138, "electrons": "36 σ, 39 π, 12 δ", "spin": 1, "S²": 0.76, "highest_filled_level_eV": -2.76, "dipole_D": 6.38, "next_configuration_eV": 0.68, "starts_tried": 14}, {"distance_Å": 2.4, "screening": 2.91e-05, "electrons": "36 σ, 39 π, 12 δ", "spin": 1, "S²": 0.76, "highest_filled_level_eV": -2.64, "dipole_D": 6.91, "spin_in_other_methods": {"Hartree–Fock": 3, "MP2": 3}, "next_configuration_eV": 0.01, "starts_tried": 17}, {"distance_Å": 2.6, "screening": -8.3e-05, "electrons": "37 σ, 38 π, 12 δ", "spin": 3, "S²": 3.75, "highest_filled_level_eV": -2.93, "dipole_D": 6.64, "next_configuration_eV": 0.53, "starts_tried": 15}, {"distance_Å": 2.8, "screening": -0.000159, "electrons": "37 σ, 38 π, 12 δ", "spin": 3, "S²": 3.75, "highest_filled_level_eV": -3.09, "dipole_D": 7.8, "next_configuration_eV": 0.94, "starts_tried": 14}]}, "convergence_with_the_basis": [{"distance_Å": 0.45, "r²SCAN_eV": {"double_zeta": 3488.1, "triple_zeta": 3435.3, "quadruple_zeta": 3423.3}, "triple_over_quadruple_in_%": 0.3}, {"distance_Å": 0.9, "r²SCAN_eV": {"double_zeta": 320.9, "triple_zeta": 317.1, "quadruple_zeta": 316.2}, "triple_over_quadruple_in_%": 0.3}, {"distance_Å": 1.5, "r²SCAN_eV": {"double_zeta": 30.76, "triple_zeta": 30.53, "quadruple_zeta": 30.38}, "triple_over_quadruple_in_%": 0.5}, {"distance_Å": 2.0, "r²SCAN_eV": {"double_zeta": 4.386, "triple_zeta": 4.265, "quadruple_zeta": 4.222}, "triple_over_quadruple_in_%": 1.0}], "against_VASP": {"about": "How close VASP's PAW files can come. These are other runs than those above: r²SCAN without spin and with Fermi smearing of 0.3 eV, for the pair and its atoms, so that both codes treat spin and occupations alike. The values are free energies. VASP had its PBE-made files, a cubic box of 11 Å and the stated cutoff. Its error is against PySCF with all electrons, and includes those of its frozen cores, its overlapping spheres, its cutoff and its box, and that of PySCF's basis. The box's reached 3.5% in tests with Cs, at 3 eV. VASP's error is given as a percentage only where the all-electron repulsion is over 3 eV. A null is a run that didn't converge or finish, as VASP's may not where its spheres overlap far.", "values": [{"distance_Å": 1.0, "all_electrons_eV": 203.5, "VASP_eV": {"Ge and Cs_sv at 400 eV": 173.7, "Ge_d and Cs_sv at 400 eV": 280.1, "Ge_sv_GW and Cs_sv_GW at 900 eV": 290.1}, "error_in_%": {"Ge and Cs_sv at 400 eV": -14.7, "Ge_d and Cs_sv at 400 eV": 37.6, "Ge_sv_GW and Cs_sv_GW at 900 eV": 42.6}}, {"distance_Å": 1.1, "all_electrons_eV": 135.5, "VASP_eV": {"Ge and Cs_sv at 400 eV": 129.9, "Ge_d and Cs_sv at 400 eV": 189.0, "Ge_sv_GW and Cs_sv_GW at 900 eV": 193.9}, "error_in_%": {"Ge and Cs_sv at 400 eV": -4.2, "Ge_d and Cs_sv at 400 eV": 39.4, "Ge_sv_GW and Cs_sv_GW at 900 eV": 43.0}}, {"distance_Å": 1.2, "all_electrons_eV": 92.43, "VASP_eV": {"Ge and Cs_sv at 400 eV": 95.36, "Ge_d and Cs_sv at 400 eV": 125.4, "Ge_sv_GW and Cs_sv_GW at 900 eV": 126.8}, "error_in_%": {"Ge and Cs_sv at 400 eV": 3.2, "Ge_d and Cs_sv at 400 eV": 35.7, "Ge_sv_GW and Cs_sv_GW at 900 eV": 37.2}}, {"distance_Å": 1.3, "all_electrons_eV": 63.7, "VASP_eV": {"Ge and Cs_sv at 400 eV": 68.7, "Ge_d and Cs_sv at 400 eV": 82.14, "Ge_sv_GW and Cs_sv_GW at 900 eV": 81.96}, "error_in_%": {"Ge and Cs_sv at 400 eV": 7.9, "Ge_d and Cs_sv at 400 eV": 29.0, "Ge_sv_GW and Cs_sv_GW at 900 eV": 28.7}}, {"distance_Å": 1.4, "all_electrons_eV": 43.99, "VASP_eV": {"Ge and Cs_sv at 400 eV": 48.63, "Ge_d and Cs_sv at 400 eV": 53.46, "Ge_sv_GW and Cs_sv_GW at 900 eV": 53.32}, "error_in_%": {"Ge and Cs_sv at 400 eV": 10.6, "Ge_d and Cs_sv at 400 eV": 21.5, "Ge_sv_GW and Cs_sv_GW at 900 eV": 21.2}}, {"distance_Å": 1.5, "all_electrons_eV": 30.31, "VASP_eV": {"Ge and Cs_sv at 400 eV": 33.91, "Ge_d and Cs_sv at 400 eV": 34.87, "Ge_sv_GW and Cs_sv_GW at 900 eV": 35.2}, "error_in_%": {"Ge and Cs_sv at 400 eV": 11.9, "Ge_d and Cs_sv at 400 eV": 15.1, "Ge_sv_GW and Cs_sv_GW at 900 eV": 16.2}}, {"distance_Å": 1.6, "all_electrons_eV": 20.78, "VASP_eV": {"Ge and Cs_sv at 400 eV": 23.37, "Ge_d and Cs_sv at 400 eV": 22.92, "Ge_sv_GW and Cs_sv_GW at 900 eV": 23.39}, "error_in_%": {"Ge and Cs_sv at 400 eV": 12.4, "Ge_d and Cs_sv at 400 eV": 10.3, "Ge_sv_GW and Cs_sv_GW at 900 eV": 12.6}}, {"distance_Å": 1.8, "all_electrons_eV": 9.536, "VASP_eV": {"Ge and Cs_sv at 400 eV": 10.76, "Ge_d and Cs_sv at 400 eV": 10.15, "Ge_sv_GW and Cs_sv_GW at 900 eV": 10.21}, "error_in_%": {"Ge and Cs_sv at 400 eV": 12.8, "Ge_d and Cs_sv at 400 eV": 6.4, "Ge_sv_GW and Cs_sv_GW at 900 eV": 7.1}}, {"distance_Å": 2.0, "all_electrons_eV": 4.073, "VASP_eV": {"Ge and Cs_sv at 400 eV": 4.654, "Ge_d and Cs_sv at 400 eV": 4.399, "Ge_sv_GW and Cs_sv_GW at 900 eV": 4.319}, "error_in_%": {"Ge and Cs_sv at 400 eV": 14.2, "Ge_d and Cs_sv at 400 eV": 8.0, "Ge_sv_GW and Cs_sv_GW at 900 eV": 6.0}}, {"distance_Å": 2.2, "all_electrons_eV": 1.408, "VASP_eV": {"Ge and Cs_sv at 400 eV": 1.717, "Ge_d and Cs_sv at 400 eV": 1.635, "Ge_sv_GW and Cs_sv_GW at 900 eV": 1.557}}]}, "run_times": ["a free atom's levels in PySCF, in r²SCAN and then Hartree–Fock, to choose its frozen core, 2 runs (1 atoms): 3 to 6 s each on 16 vCPUs (AMD EPYC).", "all-electron runs of a free atom in PySCF: a search of its configurations in r²SCAN, and then LDA, PBE0, ωB97M-V, Hartree–Fock, MP2 and CCSD(T), 2 runs (1 atoms): 18 to 116 s each on 16 vCPUs (AMD EPYC).", "all-electron runs of the pair at each distance in PySCF: a search of its configurations in r²SCAN, and then LDA, PBE0, ωB97M-V, Hartree–Fock, MP2 and CCSD(T) (2 atoms): 4,874 s on 32 vCPUs (AMD EPYC).", "a search of the pair's configurations, in all-electron Hartree–Fock in PySCF (2 atoms): 3,096 s on 16 vCPUs (Intel Xeon).", "all-electron r²SCAN single points without spin in PySCF, of the pair and its atoms (2 atoms): 139 s on 16 vCPUs (AMD EPYC)."]}